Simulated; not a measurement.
{"series": "Wet etching of SiH₂F–H, with 3 further water molecules", "what_changes": "the etchant", "about": "These values are gathered from the members' own records, and the series may have further members that aren't given here. A pair of members is compared in the methods that have both. The methods disagree on it if two put it in opposite orders, each by more than any stated margin, and it's otherwise too close to tell if one is within that margin. Signs are counted likewise. A percentage is null where the mean size is within the margin. Agreement between methods doesn't show that they're right.", "quantities": [{"quantity": "the free-energy barrier at 25 °C, in kJ/mol, as the largest rise from the separate reactants, their complex or an intermediate", "methods_and_checks": ["Each cluster is a free molecule, whose name gives the bond that breaks after a dash, or as atoms 1 and 2 of its SMILES, and one step's rate isn't a film's etch rate. The functionals' values are def2-TZVPD single points by PySCF 2.15.1, in SMD water unless another continuum is named, on B3LYP-D4's structures, which a learned potential proposed, and with B3LYP-D4's vibrations. Any CCSD(T) is Psi4 1.11's DLPNO, with MP2's correction to the basis limit and ωB97M-V's solvation. The separate reactants are the cluster alone, and the etchant with its waters, each at 1 mol/L but for water, which is pure. Every method's barrier is along the path whose top is the lowest found by ωB97M-V, though it may start from a minimum beside that path, and every method's highest free energy is on that same path, which needn't be the lowest by the other methods. These calculations missed their check against measurements. ωB97M-V's barriers are 13 kJ/mol (17%) off on average for molecules in water, and order 49 of 53 clearly different pairs rightly, but its differences are about as far off as the measured ones are large. Against films' etch rates it's 27 kJ/mol (30%) off for Si, Ge and their compounds, and 44 (54%) too low for metals' oxides. It orders only 24 of 35 clear pairs of films rightly, and wrongly makes nitride faster than silica in dilute HF, and Ge slower than Si in H₂O₂.", {"for": ["OH⁻"], "about": "Water's own path also runs in such a bath, so a barrier above water's doesn't mean that this etchant slows the step."}, {"for": ["H₂O₂, as an oxidant", "HO₂⁻, as an oxidant", "peracetic acid, as an oxidant"], "about": "In our oxidations by peroxides, ωB97M-V is on average 14 kJ/mol (about 12% of the barrier) above CCSD(T) at 100 highest saddles whose O–O is over 1.7 Å, by up to 49, but on average level with it at 292 shorter ones. So a barrier with a long O–O is probably too high, and its choice between two mechanisms with unlike O–O lengths is unreliable."}, {"for": ["H₂O₂, as an oxidant", "HO₂⁻, as an oxidant", "peracetic acid, as an oxidant"], "about": "The products' complex is the lowest oxidised form that was found, which may lie further steps beyond the last saddle."}], "members": [{"member": "water", "note": "Associative.", "ωB97M-V": 73.7, "PBE0-D3(BJ)": 61.8, "r²SCAN-D4": 51.7, "LC-ωPBE-D3(BJ)": 70.9, "CCSD(T)": 83.7, "ωB97M-V in C-PCM": 78.8}, {"member": "OH⁻", "note": "Associative.", "ωB97M-V": 59.0, "PBE0-D3(BJ)": 48.5, "r²SCAN-D4": 36.7, "LC-ωPBE-D3(BJ)": 59.9, "CCSD(T)": 61.7, "ωB97M-V in C-PCM": 57.8}, {"member": "H₂O₂, as an oxidant", "note": "Oxidation in several steps.", "ωB97M-V": 101.3, "PBE0-D3(BJ)": 86.4, "r²SCAN-D4": 57.0, "LC-ωPBE-D3(BJ)": 119.6, "CCSD(T)": 106.2, "ωB97M-V in C-PCM": 101.4}, {"member": "HO₂⁻, as an oxidant", "note": "Oxidation in several steps.", "ωB97M-V": 73.0, "PBE0-D3(BJ)": 54.8, "r²SCAN-D4": 36.5, "LC-ωPBE-D3(BJ)": 93.0, "CCSD(T)": 53.9, "ωB97M-V in C-PCM": 76.4}, {"member": "peracetic acid, as an oxidant", "note": "Oxidation in several steps.", "ωB97M-V": 88.8, "PBE0-D3(BJ)": 71.5, "r²SCAN-D4": 40.6, "LC-ωPBE-D3(BJ)": 102.5, "CCSD(T)": 90.4, "ωB97M-V in C-PCM": 97.8}], "agreement": {"margin": 4.0, "all methods": {"on_each_member's_sign": {"agree": 5, "disagree": 0}, "on_each_pair's_order": {"agree": 5, "disagree": 3, "too_close_to_tell": 2}}, "PBE0-D3(BJ) against ωB97M-V": {"on_each_member's_sign": {"agree": 5, "disagree": 0}, "on_each_pair's_order": {"agree": 9, "disagree": 0, "too_close_to_tell": 1}, "mean_difference": -14.6, "mean_absolute_difference_as_percent_of_the_mean_size": 18.4, "mean_absolute_difference_in_changes_between_members_as_percent_of_their_mean_size": 20.7}, "r²SCAN-D4 against ωB97M-V": {"on_each_member's_sign": {"agree": 5, "disagree": 0}, "on_each_pair's_order": {"agree": 6, "disagree": 1, "too_close_to_tell": 3}, "mean_difference": -34.7, "mean_absolute_difference_as_percent_of_the_mean_size": 43.8, "mean_absolute_difference_in_changes_between_members_as_percent_of_their_mean_size": 74.1}, "LC-ωPBE-D3(BJ) against ωB97M-V": {"on_each_member's_sign": {"agree": 5, "disagree": 0}, "on_each_pair's_order": {"agree": 9, "disagree": 0, "too_close_to_tell": 1}, "mean_difference": 10.0, "mean_absolute_difference_as_percent_of_the_mean_size": 14.1, "mean_absolute_difference_in_changes_between_members_as_percent_of_their_mean_size": 62.7}, "CCSD(T) against ωB97M-V": {"on_each_member's_sign": {"agree": 5, "disagree": 0}, "on_each_pair's_order": {"agree": 8, "disagree": 1, "too_close_to_tell": 1}, "mean_difference": 0.02, "mean_absolute_difference_as_percent_of_the_mean_size": 9.7, "mean_absolute_difference_in_changes_between_members_as_percent_of_their_mean_size": 61.3}, "ωB97M-V in C-PCM against ωB97M-V": {"on_each_member's_sign": {"agree": 5, "disagree": 0}, "on_each_pair's_order": {"agree": 8, "disagree": 0, "too_close_to_tell": 2}, "mean_difference": 3.28, "mean_absolute_difference_as_percent_of_the_mean_size": 4.7, "mean_absolute_difference_in_changes_between_members_as_percent_of_their_mean_size": 25.3}}}, {"quantity": "the path's highest free energy above the separate reactants at 25 °C, in kJ/mol", "methods_and_checks": ["Each cluster is a free molecule, whose name gives the bond that breaks after a dash, or as atoms 1 and 2 of its SMILES, and one step's rate isn't a film's etch rate. The functionals' values are def2-TZVPD single points by PySCF 2.15.1, in SMD water unless another continuum is named, on B3LYP-D4's structures, which a learned potential proposed, and with B3LYP-D4's vibrations. Any CCSD(T) is Psi4 1.11's DLPNO, with MP2's correction to the basis limit and ωB97M-V's solvation. The separate reactants are the cluster alone, and the etchant with its waters, each at 1 mol/L but for water, which is pure. Every method's barrier is along the path whose top is the lowest found by ωB97M-V, though it may start from a minimum beside that path, and every method's highest free energy is on that same path, which needn't be the lowest by the other methods. These calculations missed their check against measurements. ωB97M-V's barriers are 13 kJ/mol (17%) off on average for molecules in water, and order 49 of 53 clearly different pairs rightly, but its differences are about as far off as the measured ones are large. Against films' etch rates it's 27 kJ/mol (30%) off for Si, Ge and their compounds, and 44 (54%) too low for metals' oxides. It orders only 24 of 35 clear pairs of films rightly, and wrongly makes nitride faster than silica in dilute HF, and Ge slower than Si in H₂O₂.", {"for": ["OH⁻"], "about": "Water's own path also runs in such a bath, so a barrier above water's doesn't mean that this etchant slows the step."}, {"for": ["H₂O₂, as an oxidant", "HO₂⁻, as an oxidant", "peracetic acid, as an oxidant"], "about": "In our oxidations by peroxides, ωB97M-V is on average 14 kJ/mol (about 12% of the barrier) above CCSD(T) at 100 highest saddles whose O–O is over 1.7 Å, by up to 49, but on average level with it at 292 shorter ones. So a barrier with a long O–O is probably too high, and its choice between two mechanisms with unlike O–O lengths is unreliable."}, {"for": ["H₂O₂, as an oxidant", "HO₂⁻, as an oxidant", "peracetic acid, as an oxidant"], "about": "The products' complex is the lowest oxidised form that was found, which may lie further steps beyond the last saddle."}], "members": [{"member": "water", "ωB97M-V": 73.7, "PBE0-D3(BJ)": 61.8, "r²SCAN-D4": 51.7, "LC-ωPBE-D3(BJ)": 70.9, "CCSD(T)": 83.7, "ωB97M-V in C-PCM": 78.8}, {"member": "OH⁻", "ωB97M-V": 37.5, "PBE0-D3(BJ)": 33.1, "r²SCAN-D4": 31.3, "LC-ωPBE-D3(BJ)": 41.3, "CCSD(T)": 44.0, "ωB97M-V in C-PCM": 38.0}, {"member": "H₂O₂, as an oxidant", "ωB97M-V": 101.3, "PBE0-D3(BJ)": 86.4, "r²SCAN-D4": 57.0, "LC-ωPBE-D3(BJ)": 119.6, "CCSD(T)": 106.2, "ωB97M-V in C-PCM": 101.4}, {"member": "HO₂⁻, as an oxidant", "ωB97M-V": 50.6, "PBE0-D3(BJ)": 38.4, "r²SCAN-D4": 31.4, "LC-ωPBE-D3(BJ)": 74.1, "CCSD(T)": 37.5, "ωB97M-V in C-PCM": 45.3}, {"member": "peracetic acid, as an oxidant", "ωB97M-V": 88.8, "PBE0-D3(BJ)": 71.5, "r²SCAN-D4": 40.6, "LC-ωPBE-D3(BJ)": 102.5, "CCSD(T)": 90.4, "ωB97M-V in C-PCM": 97.8}], "agreement": {"margin": 4.0, "all methods": {"on_each_member's_sign": {"agree": 5, "disagree": 0}, "on_each_pair's_order": {"agree": 6, "disagree": 2, "too_close_to_tell": 2}}, "PBE0-D3(BJ) against ωB97M-V": {"on_each_member's_sign": {"agree": 5, "disagree": 0}, "on_each_pair's_order": {"agree": 10, "disagree": 0}, "mean_difference": -12.1, "mean_absolute_difference_as_percent_of_the_mean_size": 17.2, "mean_absolute_difference_in_changes_between_members_as_percent_of_their_mean_size": 17.4}, "r²SCAN-D4 against ωB97M-V": {"on_each_member's_sign": {"agree": 5, "disagree": 0}, "on_each_pair's_order": {"agree": 8, "disagree": 1, "too_close_to_tell": 1}, "mean_difference": -28.0, "mean_absolute_difference_as_percent_of_the_mean_size": 39.8, "mean_absolute_difference_in_changes_between_members_as_percent_of_their_mean_size": 65.8}, "LC-ωPBE-D3(BJ) against ωB97M-V": {"on_each_member's_sign": {"agree": 5, "disagree": 0}, "on_each_pair's_order": {"agree": 9, "disagree": 0, "too_close_to_tell": 1}, "mean_difference": 11.3, "mean_absolute_difference_as_percent_of_the_mean_size": 17.6, "mean_absolute_difference_in_changes_between_members_as_percent_of_their_mean_size": 40.5}, "CCSD(T) against ωB97M-V": {"on_each_member's_sign": {"agree": 5, "disagree": 0}, "on_each_pair's_order": {"agree": 9, "disagree": 1}, "mean_difference": 1.98, "mean_absolute_difference_as_percent_of_the_mean_size": 10.3, "mean_absolute_difference_in_changes_between_members_as_percent_of_their_mean_size": 30.8}, "ωB97M-V in C-PCM against ωB97M-V": {"on_each_member's_sign": {"agree": 5, "disagree": 0}, "on_each_pair's_order": {"agree": 9, "disagree": 0, "too_close_to_tell": 1}, "mean_difference": 1.88, "mean_absolute_difference_as_percent_of_the_mean_size": 5.7, "mean_absolute_difference_in_changes_between_members_as_percent_of_their_mean_size": 20.3}}}, {"quantity": "the free energy of the whole reaction with the neutral reagent, between separate molecules with no explicit water at 25 °C, in kJ/mol", "methods_and_checks": ["Each cluster is a free molecule, whose name gives the bond that breaks after a dash, or as atoms 1 and 2 of its SMILES, and one step's rate isn't a film's etch rate. The functionals' values are def2-TZVPD single points by PySCF 2.15.1, in SMD water unless another continuum is named, on B3LYP-D4's structures, which a learned potential proposed, and with B3LYP-D4's vibrations. Any CCSD(T) is Psi4 1.11's DLPNO, with MP2's correction to the basis limit and ωB97M-V's solvation. The separate reactants are the cluster alone, and the etchant with its waters, each at 1 mol/L but for water, which is pure.", "Against eight measured equilibria, ωB97M-V's net reactions are 28 kJ/mol (109%) too favourable for the four in which HF replaces a borate's OH, and 6 (47%) off on average for the rest."], "members": [{"member": "water", "ωB97M-V": -85.7, "PBE0-D3(BJ)": -78.7, "r²SCAN-D4": -91.1, "LC-ωPBE-D3(BJ)": -81.3, "CCSD(T)": -84.7, "ωB97M-V in C-PCM": -93.3}, {"member": "H₂O₂, as an oxidant", "ωB97M-V": -443.2, "PBE0-D3(BJ)": -437.0, "r²SCAN-D4": -440.3, "LC-ωPBE-D3(BJ)": -443.3, "CCSD(T)": -455.1, "ωB97M-V in C-PCM": -440.9}, {"member": "peracetic acid, as an oxidant", "ωB97M-V": -446.5, "PBE0-D3(BJ)": -438.0, "r²SCAN-D4": -434.2, "LC-ωPBE-D3(BJ)": -447.7, "CCSD(T)": -455.7, "ωB97M-V in C-PCM": -442.3}], "agreement": {"margin": 4.0, "all methods": {"on_each_member's_sign": {"agree": 3, "disagree": 0}, "on_each_pair's_order": {"agree": 2, "disagree": 1}}, "PBE0-D3(BJ) against ωB97M-V": {"on_each_member's_sign": {"agree": 3, "disagree": 0}, "on_each_pair's_order": {"agree": 2, "disagree": 0, "too_close_to_tell": 1}, "mean_difference": 7.23, "mean_absolute_difference_as_percent_of_the_mean_size": 2.2, "mean_absolute_difference_in_changes_between_members_as_percent_of_their_mean_size": 0.6}, "r²SCAN-D4 against ωB97M-V": {"on_each_member's_sign": {"agree": 3, "disagree": 0}, "on_each_pair's_order": {"agree": 2, "disagree": 0, "too_close_to_tell": 1}, "mean_difference": 3.27, "mean_absolute_difference_as_percent_of_the_mean_size": 2.1, "mean_absolute_difference_in_changes_between_members_as_percent_of_their_mean_size": 4.9}, "LC-ωPBE-D3(BJ) against ωB97M-V": {"on_each_member's_sign": {"agree": 3, "disagree": 0}, "on_each_pair's_order": {"agree": 2, "disagree": 0, "too_close_to_tell": 1}, "mean_difference": 1.03, "mean_absolute_difference_as_percent_of_the_mean_size": 0.6, "mean_absolute_difference_in_changes_between_members_as_percent_of_their_mean_size": 1.6}, "CCSD(T) against ωB97M-V": {"on_each_member's_sign": {"agree": 3, "disagree": 0}, "on_each_pair's_order": {"agree": 2, "disagree": 0, "too_close_to_tell": 1}, "mean_difference": -6.7, "mean_absolute_difference_as_percent_of_the_mean_size": 2.3, "mean_absolute_difference_in_changes_between_members_as_percent_of_their_mean_size": 3.6}, "ωB97M-V in C-PCM against ωB97M-V": {"on_each_member's_sign": {"agree": 3, "disagree": 0}, "on_each_pair's_order": {"agree": 2, "disagree": 0, "too_close_to_tell": 1}, "mean_difference": -0.367, "mean_absolute_difference_as_percent_of_the_mean_size": 1.4, "mean_absolute_difference_in_changes_between_members_as_percent_of_their_mean_size": 3.3}}}]}